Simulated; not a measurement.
{"property": "adsorption energy", "adsorbate": "AlHMe2", "adsorbate_name": "hydridodimethylaluminium", "adsorbate_formula": "C2H7Al", "surface": "bare W(110)", "series": ["Adsorption of compounds of Al on bare W(110), changing the ligands", "Adsorption of AlHMe2 on the close-packed faces of bare metals, changing the metal", "Adsorption of AlHMe2 on the metals, nitrides and oxides that meet in selective deposition, changing the surface"], "definition": "The energy of the slab with one adsorbate, less those of the relaxed clean slab and the free adsorbate, so that a negative one means binding. It has no zero-point, thermal or spin–orbit term.", "method": "Plane-wave PAW DFT, with a dipole correction and Gaussian smearing of 0.2 eV, extrapolated to none. r²SCAN+rVV10 relaxed the slabs at a cutoff of 570 eV with a Γ-centred 3×3 mesh. rev-vdW-DF2 and vdW-DF2 each relaxed the lowest structure and its references again, with no search of its own (so a looser form may be lower in it) and with the slab scaled to its own lattice, at 510 eV (570 for vdW-DF2). The free adsorbate is in a box, at Γ with 0.01 eV of smearing, relaxed from a conformer that the learned potential OrbMol chose. The DFT code's cutoffs are the middle of a smooth edge, and its single points have its search for lower electronic states. The slab's runs have no spin.", "slab": "The slab was cut from the bulk crystal, with 4 atomic layers. The lowest 2 are held at the bulk's places. Its cell has 64 W, and one adsorbate on one side, which is 0.88 per nm².", "search": "The learned potential PET-MAD with D3 and another learned potential proposed poses from 240 starts and 48 further moves. DFT took a few steps in 12 trials, and went on to relax 4. The search was for the whole molecule, and didn't look for its reactions, whose products may lie much lower. Starts were put in contact, so a barrier may lie between the gas and a structure here.", "known_errors": "Against 16 measured energies of NH₃ and small organic molecules on Cu, Ag, Au and Pt, r²SCAN+rVV10 failed our check. It missed them by 0.22 eV on average (31% of their mean), always binding too strongly, and changes between like cases by 0.22 eV (42%). The other methods' errors in the energies were 11% in rev-vdW-DF2, 34% in vdW-DF2 and 55% in RPBE (4 cases). None of those adsorbates had Al. Against the RPA on its own structures, on Cu, Ru, Mo and TiN, r²SCAN+rVV10 bound molecules more strongly by 0.42 eV on average (44%, in 38 cases), and atoms and radicals by 0.45 eV (12%, in 17). rev-vdW-DF2 did so by 21% and 13%. In 70 random cases, two searches that were at least as thorough as this one differed by over 0.05 eV in five (by up to 1.2 eV, or about 50%), and in a sixth only one of them found a minimum with the molecule whole. So a lower structure is missed in a few per cent or more. In 25 cases, 1.3 to 2 times the area moved the energy by 0.02 eV on average (1%), and 0.19 at most. On ten metallic faces two more held layers moved CO's and O's energies by 0.06 eV on average (2%), and by 0.13 at most.", "notes": ["The energies count from a single molecule, but its vapour can be largely dimers or larger clusters, from which it would bind less strongly."], "adsorption_energy_eV": {"r²SCAN+rVV10": -3.1, "rev-vdW-DF2": -2.72, "vdW-DF2": -1.73}, "agreement": "The 3 functionals agree on the sign. They span 1.37 eV, or 44% of r²SCAN+rVV10's value.", "lower_product_from_another_start": {"about": "So in r²SCAN+rVV10 the whole adsorbate is at best metastable. The barrier to this wasn't calculated and may be high, and other products may lie lower.", "binding": "It is split into CH4Al (bonded to the surface's W) and CH3 (bonded to the surface's W). Within the adsorbate 1 Al–C bond opened.", "energy_from_the_same_zero_eV": {"r²SCAN+rVV10": -3.92, "rev-vdW-DF2": -3.42, "vdW-DF2": -2.08}}, "log10_of_the_desorption_rate_per_s": {"about": "Only an estimate, which takes the binding energy for the barrier. Its prefactor of 1e16 per second is assumed, and could be off by two or three powers of ten. Each 0.1 eV of error in the energy is about another, and r²SCAN+rVV10 mostly binds too strongly, so the true rate is probably higher, and may lie outside the range. A reaction may come first.", "150 °C": {"r²SCAN+rVV10": -21, "range_over_the_functionals": [-21, -5]}, "300 °C": {"r²SCAN+rVV10": -11, "range_over_the_functionals": [-11, 1]}}, "in_r²SCAN+rVV10": {"geometry": {"about": "A bond here is a distance within 0.4 Å of the sum of two covalent radii, or 0.3 Å with H.", "binding": "Its Al is bonded to 3 W of the surface; 2 of its H are each bonded to 1 W of the surface; 1 of its C is bonded to 1 W of the surface.", "bonds_to_the_surface": {"adsorbate Al (which had bonds to 2 C and 1 H) to surface W": {"ang": [2.68, 2.77, 2.79], "bond_index_ICOBI": [0.32, 0.36, 0.23]}, "adsorbate H (which had bonds to 1 Al) to surface W": {"ang": [1.81], "bond_index_ICOBI": [0.36]}, "adsorbate C (which had bonds to 1 Al and 3 H) to surface W": {"ang": [2.37], "bond_index_ICOBI": [0.36]}, "adsorbate H (which had bonds to 1 C) to surface W": {"ang": [2.18], "bond_index_ICOBI": [0.06]}}, "height_of_its_lowest_Al_over_the_outermost_W_ang": 2.17, "its_most_changed_bonds_free_and_adsorbed_ang": {"Al–H": [[1.591, 1.79]], "Al–C": [[1.948, 2.094], [1.948, 1.953]], "C–H": [[1.092, 1.12], [1.096, 1.093], [1.096, 1.094], [1.093, 1.095]]}, "angles_free_and_adsorbed_deg": {"at its bonded Al": [[118.6, 119.0, 122.4], [100.9, 106.0, 107.9]]}, "largest_move_in_the_slab_but_for_H_ang": {"W": 0.18}, "shortest_distance_to_its_periodic_images_ang": 7.1}, "parts_of_the_energy_eV": {"straining_the_slab": 0.29, "straining_the_adsorbate": 1.54, "joining_the_two_in_those_shapes": -4.93}, "rVV10's_term_within_the_whole_eV": -0.42, "bader_charges_e": {"net_on_the_adsorbate's_atoms": 0.02, "at_its_closest_bonds_before_and_after": {"adsorbate H (which had bonds to 1 Al)": [-0.77, -0.64], "adsorbate Al (which had bonds to 2 C and 1 H)": [2.32, 2.08], "adsorbate C (which had bonds to 1 Al and 3 H)": [-0.76, -0.75], "adsorbate H (which had bonds to 1 C)": [-0.01, 0.0]}}, "dipole_of_the_free_adsorbate_debye": 0.69, "work_function_clean_and_covered_eV": [4.99, 4.63], "d_band_centre_of_the_clean_site_from_the_fermi_level_eV": {"W": 0.0}, "structure": {"about": "In Å, from the slab's nearest atom, with z along the outward normal.", "cell_ang": [[10.951, 0.0, 0.0], [-3.65, 10.325, 0.0], [0.0, 0.0, 28.0]], "adsorbate": ["Al 0.68 1.49 2.12", "H -0.06 -0.11 1.81", "C 1.64 1.38 3.82", "H 2.10 2.34 4.07", "H 2.44 0.64 3.77", "H 0.97 1.11 4.64", "C -1.03 2.65 2.50", "H -1.85 3.23 2.01", "H -1.56 1.90 3.09", "H -0.55 3.38 3.15"], "nearest_atoms_of_the_slab": ["W 0.00 0.00 0.00", "W -0.89 2.65 0.13", "W 1.88 2.67 -0.08", "W -3.65 2.61 -0.07", "W -1.80 5.23 -0.07", "W 0.94 -2.55 -0.06", "W -2.74 0.03 -0.07", "W 2.77 0.06 -0.04", "W -1.81 -2.55 -0.08", "W -4.54 5.20 -0.06"]}}, "as_the_other_functionals_relaxed_it": {"rev-vdW-DF2": {"lattice_longer_by_percent": 0.3, "bond_from_its_Al_to_W_ang": 2.7}, "vdW-DF2": {"lattice_longer_by_percent": 2.7, "binding": "1 of its H is bonded to 1 W of the surface; its Al is bonded to 3 W of the surface; 1 of its C is bonded to 1 W of the surface.", "bond_from_its_H_to_W_ang": 1.85}}, "orbital_levels_from_the_vacuum_eV": {"about": "An empty level within 1.2 eV of the vacuum is left out.", "r²SCAN+rVV10": {"free_adsorbate": {"highest_filled": -6.74, "lowest_empty": -1.21}}}, "runs_below": "They are those on the slab with its adsorbate, and any that ran out of memory. The references' had like inputs, and are left out with their warnings. The first steps were stopped after six on purpose, which the DFT code can call a failure.", "run_times": ["relaxations with a learned potential, and not DFT (74 atoms): 40 s on one shared H100.", "search for poses with the learned potential PET-MAD-S 1.6.0 and D3 (74 atoms): 531 s on 16 vCPUs (AMD EPYC).", "r²SCAN+rVV10 first steps from several poses in the DFT code, 4 runs (74 atoms): 835 to 1,477 s each on 8 vCPUs (AMD EPYC).", "r²SCAN+rVV10 relaxation, 4 runs (74 atoms): 535 to 2,078 s each on 8 vCPUs (AMD EPYC).", "run in the DFT code that needed more memory, 2 runs: 329 to 655 s each on 8 vCPUs (AMD EPYC, Intel Xeon).", "r²SCAN+rVV10 single point (74 atoms): 341 s on 16 vCPUs (AMD EPYC).", "r²SCAN+rVV10 single point (74 atoms): 502 s on 8 vCPUs (Intel Xeon).", "rev-vdW-DF2 relaxation, 2 runs (74 atoms): 197 to 627 s each on 8 vCPUs (AMD EPYC).", "rev-vdW-DF2 single point, 2 runs (74 atoms): 84 to 137 s each on 8 vCPUs (AMD EPYC, Intel Xeon).", "vdW-DF2 relaxation, 2 runs (74 atoms): 545 to 677 s each on 8 vCPUs (AMD EPYC, Intel Xeon).", "vdW-DF2 single point, 2 runs (74 atoms): 86 to 97 s each on 16 vCPUs (Intel Xeon)."]}